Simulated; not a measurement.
{"formula": "Li2ZnHfO4", "space_group": "I-4m2", "property": "refractive index and optical absorption", "method": {"name": "r²SCAN by independent particles, moved to HSE06's gap, without excitons, local fields, phonons or spin–orbit coupling", "program": "dft", "known_error": "In our tests on 54 crystals with direct gaps over 1.2 eV, it missed the refractive index measured below the gap by 3% on average, while Abbe numbers were about a quarter too high, and absorption near the edge was often only half the measured."}, "notes": ["The remaining notes are on the crystal's structure and ground state.", "The gap in r²SCAN is typically 20 to 30% too narrow, by our tests."], "structure": {"cell": {"a": 4.185, "c": 8.997}, "sites": [["Li", "2a", 0, 0, 0], ["Li", "2c", 0, 0.5, 0.25], ["Zn", "2b", 0, 0, 0.5], ["Hf", "2d", 0, 0.5, 0.75], ["O", "4e", 0, 0, 0.2541], ["O", "4f", 0, 0.5, 0.52]], "relaxed_in": "r²SCAN", "starting_structure": "a calculated one from the Alexandria database"}, "values": {"refractive_index_at_long_wavelengths": 1.93, "electronic_permittivity": 3.74, "refractive_index_at_589_nm": 1.96, "refractive_index_at_589_nm_by_polarisation": {"across c": 1.95, "along c": 1.99}, "birefringence_at_long_wavelengths": 0.034, "birefringence_at_589_nm": 0.035, "abbe_number": 45, "onset_of_direct_absorption_at_1_per_μm_eV": 5.88, "onset_above_band_gap_eV": 1.4, "onset_of_direct_absorption_at_10_per_μm_eV": 6.38, "direct_absorption_at_589_nm_per_μm": 0, "efficiency_of_an_ideal_solar_cell_0.5_μm_thick_by_direct_absorption_percent": 0.0}, "ground_state": {"method": "r²SCAN", "program": "dft", "energy_above_hull_meV_per_atom": 46, "magnetic_order": "none"}, "notes_on_the_results": {"notes": ["Every transition is moved up by 1.10 eV, which makes the least direct gap 5.56 eV, as in HSE06. The band gap in HSE06 is 4.48 eV, and without phonons nothing is absorbed between the two.", "The transition across r²SCAN's least direct gap, at Γ, is forbidden or nearly so: its Kane energy 2|p|²/m is under 0.01 eV. The first transition at that point whose mean Kane energy is 1 eV or more lies 0.28 eV higher.", "Direct absorption that is under 1 per μm, but can still matter in a thick piece, begins at the least direct gap of 5.56 eV.", "Some polarisation reaches 1 per μm at 5.85 eV, and at 6.06 eV all of them do, a spread of 0.21 eV. By axis, it is first reached at 6.06 eV across c and 5.85 eV along c.", "Up to 13 eV, the mean ε₂, smoothed by 0.1 eV, has peaks of 4.7 at 7.8 eV, 5.6 at 8.4 eV and 4.1 at 11.7 eV.", "The onsets share the error of HSE06's gap. In our tests on crystals other than halides to which it gave 4 to 6 eV, HSE06 missed 14 measured band gaps by 0.4 eV on average, nearly always too narrow, and 28 edges of absorption by as much, either way."]}, "run_times": {"this_property": ["HSE06 single point with band energies (8 atoms, 75 k-points, bands at 3 k-points): 16 s on 16 vCPUs (Intel Xeon).", "r²SCAN single point with independent-particle optics (8 atoms, 200 k-points, 100-point k-mesh for the optics, 59 bands, k·p interpolation between the k-points): 41 s on 4 vCPUs (Intel Xeon).", "r²SCAN single point with independent-particle optics (8 atoms, 200 k-points, 1 k-point for the optics, 18 empty bands): 18 s on 4 vCPUs (Intel Xeon).", "Together these used 8.2 vCPU-minutes."]}}